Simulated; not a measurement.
{"step": "Rh(hfac)(CO)2* → Rh(CF3C(O)CC(CF3)O)(CO)2* + H*", "abbreviations": {"hfac": "hexafluoroacetylacetonate, C5HO2F6"}, "face": "Rh(211)", "about": "Part of a network of reactions for the thermal atomic layer deposition of Rh on itself. The slab was cut from the crystal at rev-vdW-DF2's lattice (a = 3.811 Å), and is 8.4 Å thick, with its lowest 50% of atoms held. It has (111) terraces three atoms wide, between (100) steps. In rev-vdW-DF2's tests of this slab with Cl, CO and an adatom, a finer k-mesh than the energies' moved an energy of adsorption by up to 0.02 eV (1.3%), a wider cell (where the site was the same) by 0.006 eV (0.4%), and more held layers by 0.03 eV (1.7%), where the percentages are of those energies' mean size. The clean slab has no moment in rev-vdW-DF2, but r²SCAN+rVV10 has a magnetic state that is 2 meV an atom lower, which isn't used.", "method": "Plane-wave PAW DFT in our DFT code. rev-vdW-DF2 made the structures and vibrations, from starts that learned potentials proposed, and r²SCAN+rVV10, optB88-vdW and RPBE are single points on those structures. optB88-vdW is close kin to rev-vdW-DF2, so their agreement shows little, and RPBE has no dispersion, so it binds large fragments too weakly. A star marks what is adsorbed. Each fragment is alone in its cell on a clean face, where a film that grows is crowded and rough. Energies are electronic, with no zero-point energy unless they say so. The slab is Rh120, with its lowest 60 atoms held, in a cell of 1.78 nm² by 25 Å, with a dipole correction. Its k-mesh is 2×2 shifted for structures and 2×2 shifted for energies, which are extrapolated from a Gaussian smearing of 0.2 eV. Each energy had a search for lower electronic states. rev-vdW-DF2's also tested for a magnet, and the other methods have spin only where it found one. Wavenumbers are with the slab held still, so by the reduced mass the stretch of a bond to one of its atoms is too low, by up to about half where that atom is much the lighter. Reactants and products are each at their lowest found, and apart, from runs that aren't among those timed here. For a metal complex that any cycle doses, a whole silane, H2, O2, O3 and N2O, that is only among the forms in which it lands from the gas. Free molecules and solids were relaxed in rev-vdW-DF2 too, in cells and meshes of their own, and each method has one cutoff for them and the slab. Atoms count as bonded within 1.22 times the sum of their covalent radii plus 0.1 Å, and hollows of different stacking aren't told apart.", "search": "The learned potential PET-MAD began 18 scans and 40 guesses with the bonds half made, and refined the lowest, which it also tried at 24 other places. Another learned potential climbed from 32 copies of the lowest tops. DFT tried 4 of the lowest paths, and a lower one may exist. Moves between sites and conformers are taken to be faster than the step. One calculator jumped between all these structures, which is the likely cause of any warning on its trajectory's energy.", "known_errors": ["Against 15 barriers of small molecules on Ru, Rh, Ir and NiAl, derived from measurements (three are those of functionals that match molecular beams, one of them RPBE), the mean absolute error was 0.41 eV (46% of the mean size) in rev-vdW-DF2, 0.50 (55%) in r²SCAN+rVV10, 0.35 (39%) in optB88-vdW and 0.16 (18%) in RPBE. On average rev-vdW-DF2 put the 7 from the gas 0.56 eV (77%) too low, the 5 splittings on the surface 0.29 eV (31%) too low and the 3 recombinations 0.28 eV (22%) too high. In rev-vdW-DF2, 29 differences between them of over 0.2 eV (0.87 on average) were 58% off, and 86% had the right sign. So rev-vdW-DF2 missed our pass mark (0.2 eV and 25%, with differences under 50% off and 85% right in sign). RPBE met it. Trends between faces are barely tested. No measured case had a halogen, a precursor or a large ligand, or was on Mo or a silicide.", "In all 26 whole reactions that were checked against tabulated enthalpies (of metal halides, carbonyls and RuO₄), all four methods put the way from the gaseous precursor to the film too far uphill, by a mean 1.6 to 1.9 eV a molecule (47% to 57% of the mean size). Their spread doesn't show this error, and how it's shared among the steps is unknown.", "A random 162 steps were searched again on PET-MAD alone, about three times as hard and from another seed. In rev-vdW-DF2 its top was over 0.1 eV lower (about 14% of a typical barrier) in 24, and that much higher in 11. Only 10 of the lower ones were converged saddles that lead to the products, and those were at most 0.5 eV lower.", "As a test of the program alone, VASP made r²SCAN+rVV10 single points on the same structures for 1099 steps of smaller fragments without spin. Its barriers differed from our DFT code's by a mean 0.004 eV (0.6% of their mean size), and by at most 0.03."], "outcome": "The top is a saddle that was converged on DFT's forces, with a negative curvature along its mode. DFT relaxations from its two sides gave the structures before and after it. Those could stop at 0.05 eV/Å, so either may be a shelf and no true minimum.", "top_above_the_reactants_eV": {"rev-vdW-DF2": 1.41, "r²SCAN+rVV10": 1.39, "optB88-vdW": 1.52, "RPBE": 1.71, "range": "0.32 eV, 21% of their mean size (0.13 eV without RPBE)"}, "top_above_the_free_molecule_eV": {"rev-vdW-DF2": -2.63, "r²SCAN+rVV10": -3.41, "optB88-vdW": -2.56, "RPBE": 0.2, "range": "3.61 eV, 164% of their mean size (0.85 eV without RPBE)", "signs": "differ, but only by RPBE's"}, "reaction_energy_eV": {"rev-vdW-DF2": -0.01, "r²SCAN+rVV10": 0.03, "optB88-vdW": 0.07, "RPBE": -0.14, "range": "0.21 eV, of values near zero (0.08 eV without RPBE)", "signs": "differ, but only by RPBE's"}, "rates": {"about": "By transition-state theory, at kT/h over the highest in free energy of the top and the two sides, with no tunnelling, diffusion or count of equivalent paths. Where two fragments meet, a constant is per site, and is to be multiplied by both coverages. The adsorbate's atoms vibrate harmonically on a rigid slab, with imaginary modes and those under 50 cm⁻¹ raised to that, which understates the entropy of what is loosely bound.", "°C": [200, 300, 400], "forward": {"rev-vdW-DF2_zero_point_change_to_the_top_eV": -0.17, "rev-vdW-DF2_prefactor_over_the_top_at_300_°C_per_s": "6.4e+12", "log10_rate_constant_per_s": {"rev-vdW-DF2": [-0.5, 1.9, 3.6], "r²SCAN+rVV10": [-0.2, 2.1, 3.8], "optB88-vdW": [-1.6, 1.0, 2.8], "RPBE": [-3.6, -0.7, 1.4], "range": [3.4, 2.8, 2.4], "range_without_RPBE": [1.4, 1.1, 1.0]}}, "backward": {"rev-vdW-DF2_zero_point_change_to_the_top_eV": -0.05, "rev-vdW-DF2_prefactor_over_the_top_at_300_°C_per_s": "8.2e+12", "log10_rate_constant_per_s": {"rev-vdW-DF2": [-1.7, 0.9, 2.7], "r²SCAN+rVV10": [-1.1, 1.4, 3.2], "optB88-vdW": [-2.0, 0.6, 2.5], "RPBE": [-6.4, -2.9, -0.6], "range": [5.3, 4.3, 3.8], "range_without_RPBE": [0.9, 0.8, 0.7]}}, "from_the_gas": {"about": "Of an ideal gas that is trapped at every collision, and then either leaves or takes this step, on 15 sites a nm².", "collisions_per_site_and_s_at_10_Pa": [4200.0, 3800.0, 3500.0], "log10_chance_per_collision": {"rev-vdW-DF2": [0.0, 0.0, 0.0], "r²SCAN+rVV10": [0.0, 0.0, 0.0], "optB88-vdW": [0.0, 0.0, 0.0], "RPBE": [-5.6, -5.4, -5.3], "range": [5.6, 5.4, 5.3], "range_without_RPBE": [0.0, 0.0, 0.0]}}}, "in_rev-vdW-DF2": {"apart": {"Rh(hfac)(CO)2*": "Rh to 5 Rh; C to 1 Rh (×4); O to 1 Rh", "Rh(CF3C(O)CC(CF3)O)(CO)2*": "Rh to 5 Rh; C to 1 Rh (×2); O to 1 Rh; C to 2 Rh", "H*": "H to 2 Rh"}, "along_the_path": {"before": {"eV_against_the_top_on_the_structures_mesh": -0.92, "parting_C8–H9_Å": 1.1, "bonded": "Rh to 5 Rh; C to 1 Rh (×4)"}, "top": {"eV_against_the_top_on_the_structures_mesh": 0.0, "parting_C8–H9_Å": 1.71, "bonded": "Rh to 5 Rh; C to 1 Rh (×3); C to 2 Rh; H to 1 Rh"}, "after": {"eV_against_the_top_on_the_structures_mesh": -0.52, "parting_C8–H9_Å": 2.9, "bonded": "Rh to 5 Rh; C to 1 Rh (×3); C to 2 Rh; H to 2 Rh"}}, "at_the_top": {"bonds_to_the_slab_Å": {"Rh1–Rh(s)": [2.67, 2.81, 2.89, 2.9, 3.01], "C2–Rh(s)": [1.98], "C4–Rh(s)": [1.89], "C8–Rh(s)": [2.01, 2.16], "H9–Rh(s)": [1.62], "C10–Rh(s)": [2.14]}, "own_bonds_Å": {"Rh1–C2": 1.98, "C2–O3": 1.19, "Rh1–C4": 2.15, "C4–O5": 1.18, "Rh1–O6": 2.22, "O6–C7": 1.26, "C7–C8": 1.45, "C8–C10": 1.47, "Rh1–O11": 2.1, "C10–O11": 1.32, "C10–C12": 1.53, "C12–F13": 1.35, "C12–F14": 1.35, "C12–F15": 1.36, "C7–C16": 1.55, "C16–F17": 1.35, "C16–F18": 1.35, "C16–F19": 1.35}, "bader_charge_e": -0.84, "bader_charges_e": {"Rh1": 0.57, "C2": 0.81, "O3": -1.07, "C4": 0.85, "O5": -1.07, "O6": -1.06, "C7": 0.83, "C8": -0.19, "C10": 0.65, "O11": -0.97, "C12": 1.76, "F13": -0.61, "F14": -0.63, "F15": -0.64, "C16": 1.78, "F17": -0.64, "F18": -0.6, "F19": -0.64}, "work_function_eV": {"clean": 5.14, "with_it": 5.69}, "d_band_centre_of_the_bonded_atoms_when_clean_eV": -1.74, "largest_move_of_a_slab_atom_Å": 0.23, "wavenumbers_cm-1": "825i 29 37 46 51 52 62 64 68 85 98 108 118 123 171 183 197 207 218 240 256 279 297 326 366 376 397 401 419 429 446 450 464 470 484 504 558 574 609 640 663 713 777 847 1020 1066 1078 1091 1107 1130 1192 1213 1268 1417 1757 1831 1858", "structure_Å": "Rh1 0.00 0.00 1.19; C2 -0.96 1.72 1.37; O3 -0.83 2.66 2.08; C4 1.97 0.84 1.37; O5 2.28 1.11 2.47; O6 1.14 -1.87 1.55; C7 0.43 -2.88 1.81; C8 -1.00 -2.94 1.57; H9 -1.68 -4.51 1.66; C10 -1.84 -1.90 2.18; O11 -1.25 -0.82 2.66; C12 -3.19 -2.20 2.84; F13 -3.00 -2.49 4.15; F14 -4.01 -1.13 2.77; F15 -3.83 -3.26 2.28; C16 1.14 -3.95 2.67; F17 0.56 -5.16 2.65; F18 1.11 -3.51 3.96; F19 2.43 -4.10 2.31; Rh(s) -0.14 1.52 -1.40; Rh(s) 0.40 -1.15 -1.44; Rh(s) 2.25 0.65 -0.50; Rh(s) -1.80 -1.62 0.06; Rh(s) -2.33 1.10 0.07; Rh(s) -1.27 -4.30 0.11"}}, "notes": ["Whatever has over nine atoms other than H is in a wider cell than the rest. Each energy is taken against its own cell's clean slab."], "run_times": ["a search for a fragment's poses with the learned potential PET-MAD (139 atoms): 3,197 s on 16 vCPUs (Intel Xeon).", "a search for a step's saddles with the learned potential PET-MAD (139 atoms): 2,450 s on 16 vCPUs (AMD EPYC).", "rev-vdW-DF2 search for a saddle and its ends in our DFT code, with the learned potential PET-MAD choosing the steps, 2 runs (139 atoms): 3,714 to 4,003 s each on 16 vCPUs (AMD EPYC, Intel Xeon).", "rev-vdW-DF2 relaxation of a slab in our DFT code (120 atoms): 124 s on 16 vCPUs (AMD EPYC).", "rev-vdW-DF2 single point on a slab in our DFT code, with a search for lower electronic states, 3 runs (120 to 139 atoms): 351 to 678 s each on 16 vCPUs (AMD EPYC, Intel Xeon).", "r²SCAN+rVV10 single point on a slab in our DFT code, with a search for lower electronic states, 2 runs (120 to 139 atoms): 295 to 529 s each on 16 vCPUs (AMD EPYC, Intel Xeon).", "optB88-vdW single point on a slab in our DFT code, with a search for lower electronic states, 2 runs (120 to 139 atoms): 85 to 290 s each on 16 vCPUs (AMD EPYC, Intel Xeon).", "RPBE single point on a slab in our DFT code, with a search for lower electronic states, 2 runs (120 to 139 atoms): 174 to 295 s each on 16 vCPUs (Intel Xeon).", "searches for saddles and their ends with a learned potential, and not DFT (139 atoms): 41 s on one shared H100.", "rev-vdW-DF2 force constants of an adsorbate by finite differences in our DFT code, 4 runs (139 atoms): 1,397 to 5,404 s each on 16 vCPUs (AMD EPYC, Intel Xeon)."]}